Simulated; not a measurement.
{"material": "amorphous Si₀.₇Ga₀.₃O₁.₈₅ on GaN", "family": "amorphous insulators on GaN and silicon carbide", "design": {"channel": "GaN", "host": "Si", "guest": "Ga", "share": 0.3, "nitrogen": 0}, "what": "one periodic stack of amorphous Si₀.₇Ga₀.₃O₁.₈₅ and GaN(0001), with two interfaces", "formula": "Ga132H18N120O83Si28", "method": "Quenched from the melt with the learned potential PET-MAD, and partly relaxed in r²SCAN with the channel's inner planes held. The barriers use this stack's line-up, HSE06 edges for the channel, and dielectric-dependent PBE0 edges for the vibrating glass. The channel is two mirrored halves, whose backs are capped with hydrogen and face each other across a gap.", "check_against_measurements": {"summary": "Barriers for holes were compared with 18 photoemission values from three groups, mostly of simple oxides on GaN. A change of insulator within one group's values was 0.63 eV off, against 1.03 eV for predicting no change, but among the metal oxides alone it was hardly better than predicting no change. Barriers for electrons failed the same check (1.6 eV off, no better than no change), and oxynitrides, the interface's own dipole and the other properties are unchecked.", "properties": {"barrier for holes": {"bar": "missed, with an error in a change of 0.63 eV, where 0.5 was allowed and predicting no change gives 1.03", "least_change_taken_as_resolved": "0.65 eV"}}, "failed": {"barrier for electrons": "an error in a change of 1.63 eV, against a bar of 0.50 and 1.60 for predicting no change"}}, "known_limit": "Against 12 measured cases on GaN and SiC, ten of this method's conduction edges were within about 0.8 eV, as often high as low. MgO's was about 3 eV too low, and that of an oxide of Al and Ti 1.5 eV too high. So a change in the barrier for electrons between insulators was no better than predicting none.", "caveats": ["By our own rule, a cell is partly crystallised if its cations' strongest Bragg peak is over half a perfect crystal's. Glassy ones have 0.15 to 0.4 of it, and some lie between.", "The hybrid's gaps of these glasses can miss those of real films by about 2 eV either way. Silica's is 9.9 eV against a measured 8.9 (Afanas'ev and Stesmans, 2000), and MgO's barriers on GaN are 2.3 eV for holes and 0.1 for electrons, against a measured 1.2 and 2.8 (Supardan and colleagues, 2019)."], "against_photoemission": "This very pair wasn't compared. In the check's SiO₂ on GaN, the barrier for holes is within 0.1 eV of the median of 2 series of measurements (whose values span 1.2 eV). This design may miss by another amount.", "quench_ps": 13.8, "partly_crystallised": false, "strongest_bragg_peak_of_the_cations": 0.199, "barriers_ev": {"electrons": 2.948, "holes": 1.956}, "r2scan_gap_at_one_k_point_ev": 1.723, "largest_force_left_ev_angstrom": 0.07, "structure_from_learned_potential": {"lattice_angstrom": [[9.567, 5.524, 0.0], [-9.567, 5.524, 0.0], [0.0, 0.0, 47.356]], "sites_fractional": [["Ga", 0.0006, 0.5046, 0.5847], ["Ga", 0.1649, 0.8453, 0.5944], ["Ga", 0.0067, 0.0128, 0.5968], ["Ga", 0.1604, 0.3277, 0.5945], ["Ga", 0.3349, 0.6715, 0.5906], ["Ga", 0.3372, 0.169, 0.5856], ["Ga", 0.4973, 0.5077, 0.5924], ["Ga", 0.6763, 0.842, 0.5923], ["Ga", 0.5054, 0.0069, 0.5918], ["Ga", 0.6698, 0.3337, 0.5895], ["Ga", 0.8257, 0.6671, 0.5919], ["Ga", 0.8459, 0.1718, 0.5936], ["N", 0.168, 0.6765, 0.5802], ["N", 0.333, 0.9998, 0.5784], ["N", 0.1743, 0.1712, 0.5778], ["N", 0.3254, 0.4995, 0.5788], ["N", 0.5033, 0.8369, 0.5797], ["N", 0.5029, 0.3405, 0.5791], ["N", 0.6618, 0.6699, 0.578], ["N", 0.8393, 0.0056, 0.5779], ["N", 0.6741, 0.1696, 0.5779], ["N", 0.8342, 0.504, 0.5776], ["N", 0.9946, 0.8329, 0.58], ["N", 0.0045, 0.3414, 0.5779], ["Ga", 0.1685, 0.6699, 0.5371], ["Ga", 0.3331, 0.9986, 0.5368], ["Ga", 0.1652, 0.1665, 0.5371], ["Ga", 0.3313, 0.4986, 0.5378], ["Ga", 0.5021, 0.8344, 0.5379], ["Ga", 0.5009, 0.3356, 0.5368], ["Ga", 0.666, 0.6677, 0.5374], ["Ga", 0.8348, 0.0009, 0.5378], ["Ga", 0.6685, 0.1665, 0.5374], ["Ga", 0.8324, 0.5011, 0.5362], ["Ga", 0.999, 0.8341, 0.5387], ["Ga", 0.0003, 0.3318, 0.5369], ["N", 0.0, 0.5, 0.5241], ["N", 0.1667, 0.8333, 0.5241], ["N", 0.0, 0.0, 0.5241], ["N", 0.1667, 0.3333, 0.5241], ["N", 0.3333, 0.6667, 0.5241], ["N", 0.3333, 0.1667, 0.5241], ["N", 0.5, 0.5, 0.5241], ["N", 0.6667, 0.8333, 0.5241], ["N", 0.5, 0.0, 0.5241], ["N", 0.6667, 0.3333, 0.5241], ["N", 0.8333, 0.6667, 0.5241], ["N", 0.8333, 0.1667, 0.5241], ["Ga", 0.0, 0.5, 0.4828], ["Ga", 0.1667, 0.8333, 0.4828], ["Ga", 0.0, 0.0, 0.4828], ["Ga", 0.1667, 0.3333, 0.4828], ["Ga", 0.3333, 0.6667, 0.4828], ["Ga", 0.3333, 0.1667, 0.4828], ["Ga", 0.5, 0.5, 0.4828], ["Ga", 0.6667, 0.8333, 0.4828], ["Ga", 0.5, 0.0, 0.4828], ["Ga", 0.6667, 0.3333, 0.4828], ["Ga", 0.8333, 0.6667, 0.4828], ["Ga", 0.8333, 0.1667, 0.4828], ["N", 0.1667, 0.6667, 0.4693], ["N", 0.3333, 1.0, 0.4693], ["N", 0.1667, 0.1667, 0.4693], ["N", 0.3333, 0.5, 0.4693], ["N", 0.5, 0.8333, 0.4693], ["N", 0.5, 0.3333, 0.4693], ["N", 0.6667, 0.6667, 0.4693], ["N", 0.8333, 1.0, 0.4693], ["N", 0.6667, 0.1667, 0.4693], ["N", 0.8333, 0.5, 0.4693], ["N", 0.0, 0.8333, 0.4693], ["N", 1.0, 0.3333, 0.4693], ["Ga", 0.1667, 0.6667, 0.4279], ["Ga", 0.3333, 1.0, 0.4279], ["Ga", 0.1667, 0.1667, 0.4279], ["Ga", 0.3333, 0.5, 0.4279], ["Ga", 0.5, 0.8333, 0.4279], ["Ga", 0.5, 0.3333, 0.4279], ["Ga", 0.6667, 0.6667, 0.4279], ["Ga", 0.8333, 1.0, 0.4279], ["Ga", 0.6667, 0.1667, 0.4279], ["Ga", 0.8333, 0.5, 0.4279], ["Ga", 0.0, 0.8333, 0.4279], ["Ga", 1.0, 0.3333, 0.4279], ["N", 0.0, 0.5, 0.4144], ["N", 0.1667, 0.8333, 0.4144], ["N", 0.0, 0.0, 0.4144], ["N", 0.1667, 0.3333, 0.4144], ["N", 0.3333, 0.6667, 0.4144], ["N", 0.3333, 0.1667, 0.4144], ["N", 0.5, 0.5, 0.4144], ["N", 0.6667, 0.8333, 0.4144], ["N", 0.5, 0.0, 0.4144], ["N", 0.6667, 0.3333, 0.4144], ["N", 0.8333, 0.6667, 0.4144], ["N", 0.8333, 0.1667, 0.4144], ["Ga", 0.0, 0.5, 0.3731], ["Ga", 0.1667, 0.8333, 0.3731], ["Ga", 0.0, 0.0, 0.3731], ["Ga", 0.1667, 0.3333, 0.3731], ["Ga", 0.3333, 0.6667, 0.3731], ["Ga", 0.3333, 0.1667, 0.3731], ["Ga", 0.5, 0.5, 0.3731], ["Ga", 0.6667, 0.8333, 0.3731], ["Ga", 0.5, 0.0, 0.3731], ["Ga", 0.6667, 0.3333, 0.3731], ["Ga", 0.8333, 0.6667, 0.3731], ["Ga", 0.8333, 0.1667, 0.3731], ["N", 0.1667, 0.6667, 0.3596], ["N", 0.3333, 1.0, 0.3596], ["N", 0.1667, 0.1667, 0.3596], ["N", 0.3333, 0.5, 0.3596], ["N", 0.5, 0.8333, 0.3596], ["N", 0.5, 0.3333, 0.3596], ["N", 0.6667, 0.6667, 0.3596], ["N", 0.8333, 1.0, 0.3596], ["N", 0.6667, 0.1667, 0.3596], ["N", 0.8333, 0.5, 0.3596], ["N", 0.0, 0.8333, 0.3596], ["N", 1.0, 0.3333, 0.3596], ["H", 0.3333, 1.0, 0.338], ["H", 0.1667, 0.1667, 0.338], ["H", 0.3333, 0.5, 0.338], ["H", 0.5, 0.8333, 0.338], ["H", 0.6667, 0.6667, 0.338], ["H", 0.6667, 0.1667, 0.338], ["H", 0.8333, 0.5, 0.338], ["H", 0.0, 0.8333, 0.338], ["H", 1.0, 0.3333, 0.338], ["Ga", 0.9998, 0.4996, 0.9999], ["Ga", 0.1672, 0.8306, 0.0013], ["Ga", 0.9986, 0.9888, 0.9998], ["Ga", 0.1724, 0.3367, 0.0012], ["Ga", 0.3337, 0.6672, 0.9994], ["Ga", 0.3366, 0.1704, 0.9988], ["Ga", 0.5043, 0.5033, 0.9988], ["Ga", 0.6649, 0.8401, 0.9988], ["Ga", 0.5126, 0.0149, 1.0], ["Ga", 0.6635, 0.3207, 0.0004], ["Ga", 0.8267, 0.6612, 0.9983], ["Ga", 0.8443, 0.1678, 0.0015], ["N", 0.1665, 0.6637, 0.0137], ["N", 0.337, 0.0025, 0.0127], ["N", 0.1653, 0.1635, 0.0114], ["N", 0.336, 0.501, 0.0143], ["N", 0.497, 0.8385, 0.0126], ["N", 0.5041, 0.3355, 0.013], ["N", 0.6647, 0.6731, 0.013], ["N", 0.8392, 0.9996, 0.0137], ["N", 0.6816, 0.1673, 0.0159], ["N", 0.8298, 0.494, 0.0126], ["N", 0.9963, 0.825, 0.0139], ["N", 0.0066, 0.3354, 0.0142], ["Ga", 0.1669, 0.6659, 0.0548], ["Ga", 0.3342, 0.0004, 0.0543], ["Ga", 0.1664, 0.166, 0.0542], ["Ga", 0.3341, 0.5005, 0.0549], ["Ga", 0.4996, 0.834, 0.0541], ["Ga", 0.5008, 0.3343, 0.0544], ["Ga", 0.6663, 0.6677, 0.0541], ["Ga", 0.8338, 0.9996, 0.0548], ["Ga", 0.6685, 0.1668, 0.056], ["Ga", 0.8328, 0.4994, 0.0541], ["Ga", 0.9987, 0.8315, 0.0548], ["Ga", 0.0008, 0.3338, 0.0552], ["N", 0.0, 0.5, 0.0684], ["N", 0.1667, 0.8333, 0.0684], ["N", 0.0, 0.0, 0.0684], ["N", 0.1667, 0.3333, 0.0684], ["N", 0.3333, 0.6667, 0.0684], ["N", 0.3333, 0.1667, 0.0684], ["N", 0.5, 0.5, 0.0684], ["N", 0.6667, 0.8333, 0.0684], ["N", 0.5, 0.0, 0.0684], ["N", 0.6667, 0.3333, 0.0684], ["N", 0.8333, 0.6667, 0.0684], ["N", 0.8333, 0.1667, 0.0684], ["Ga", 0.0, 0.5, 0.1097], ["Ga", 0.1667, 0.8333, 0.1097], ["Ga", 0.0, 0.0, 0.1097], ["Ga", 0.1667, 0.3333, 0.1097], ["Ga", 0.3333, 0.6667, 0.1097], ["Ga", 0.3333, 0.1667, 0.1097], ["Ga", 0.5, 0.5, 0.1097], ["Ga", 0.6667, 0.8333, 0.1097], ["Ga", 0.5, 0.0, 0.1097], ["Ga", 0.6667, 0.3333, 0.1097], ["Ga", 0.8333, 0.6667, 0.1097], ["Ga", 0.8333, 0.1667, 0.1097], ["N", 0.1667, 0.6667, 0.1232], ["N", 0.3333, 1.0, 0.1232], ["N", 0.1667, 0.1667, 0.1232], ["N", 0.3333, 0.5, 0.1232], ["N", 0.5, 0.8333, 0.1232], ["N", 0.5, 0.3333, 0.1232], ["N", 0.6667, 0.6667, 0.1232], ["N", 0.8333, 1.0, 0.1232], ["N", 0.6667, 0.1667, 0.1232], ["N", 0.8333, 0.5, 0.1232], ["N", 0.0, 0.8333, 0.1232], ["N", 1.0, 0.3333, 0.1232], ["Ga", 0.1667, 0.6667, 0.1645], ["Ga", 0.3333, 1.0, 0.1645], ["Ga", 0.1667, 0.1667, 0.1645], ["Ga", 0.3333, 0.5, 0.1645], ["Ga", 0.5, 0.8333, 0.1645], ["Ga", 0.5, 0.3333, 0.1645], ["Ga", 0.6667, 0.6667, 0.1645], ["Ga", 0.8333, 1.0, 0.1645], ["Ga", 0.6667, 0.1667, 0.1645], ["Ga", 0.8333, 0.5, 0.1645], ["Ga", 0.0, 0.8333, 0.1645], ["Ga", 1.0, 0.3333, 0.1645], ["N", 0.0, 0.5, 0.178], ["N", 0.1667, 0.8333, 0.178], ["N", 0.0, 0.0, 0.178], ["N", 0.1667, 0.3333, 0.178], ["N", 0.3333, 0.6667, 0.178], ["N", 0.3333, 0.1667, 0.178], ["N", 0.5, 0.5, 0.178], ["N", 0.6667, 0.8333, 0.178], ["N", 0.5, 0.0, 0.178], ["N", 0.6667, 0.3333, 0.178], ["N", 0.8333, 0.6667, 0.178], ["N", 0.8333, 0.1667, 0.178], ["Ga", 0.0, 0.5, 0.2194], ["Ga", 0.1667, 0.8333, 0.2194], ["Ga", 0.0, 0.0, 0.2194], ["Ga", 0.1667, 0.3333, 0.2194], ["Ga", 0.3333, 0.6667, 0.2194], ["Ga", 0.3333, 0.1667, 0.2194], ["Ga", 0.5, 0.5, 0.2194], ["Ga", 0.6667, 0.8333, 0.2194], ["Ga", 0.5, 0.0, 0.2194], ["Ga", 0.6667, 0.3333, 0.2194], ["Ga", 0.8333, 0.6667, 0.2194], ["Ga", 0.8333, 0.1667, 0.2194], ["N", 0.1667, 0.6667, 0.2329], ["N", 0.3333, 1.0, 0.2329], ["N", 0.1667, 0.1667, 0.2329], ["N", 0.3333, 0.5, 0.2329], ["N", 0.5, 0.8333, 0.2329], ["N", 0.5, 0.3333, 0.2329], ["N", 0.6667, 0.6667, 0.2329], ["N", 0.8333, 1.0, 0.2329], ["N", 0.6667, 0.1667, 0.2329], ["N", 0.8333, 0.5, 0.2329], ["N", 0.0, 0.8333, 0.2329], ["N", 1.0, 0.3333, 0.2329], ["H", 0.3333, 1.0, 0.2544], ["H", 0.1667, 0.1667, 0.2544], ["H", 0.3333, 0.5, 0.2544], ["H", 0.5, 0.8333, 0.2544], ["H", 0.6667, 0.6667, 0.2544], ["H", 0.6667, 0.1667, 0.2544], ["H", 0.8333, 0.5, 0.2544], ["H", 0.0, 0.8333, 0.2544], ["H", 1.0, 0.3333, 0.2544], ["O", 0.1383, 0.3207, 0.7672], ["Si", 0.5702, 0.3632, 0.7908], ["O", 0.9768, 0.6279, 0.8232], ["Si", 0.0768, 0.6461, 0.7406], ["O", 0.3455, 0.508, 0.9143], ["O", 0.2341, 0.7251, 0.7291], ["O", 0.791, 0.9133, 0.768], ["O", 0.1821, 0.4109, 0.6369], ["O", 0.1319, 0.8044, 0.9641], ["O", 0.5341, 0.2085, 0.7805], ["Si", 0.7359, 0.8958, 0.6617], ["O", 0.1734, 0.7623, 0.9116], ["O", 0.7248, 0.5638, 0.844], ["O", 0.5399, 0.0261, 0.7281], ["O", 0.0101, 0.3502, 0.9143], ["O", 0.8397, 0.2367, 0.6306], ["Si", 0.6233, 0.5187, 0.7399], ["O", 0.8581, 0.4977, 0.6634], ["O", 0.1016, 0.9772, 0.6266], ["O", 0.6564, 0.224, 0.6821], ["O", 0.0535, 0.7957, 0.8655], ["Si", 0.5664, 0.4357, 0.8503], ["Si", 0.2163, 0.8783, 0.9361], ["O", 0.6628, 0.9099, 0.9636], ["Si", 0.3354, 0.5105, 0.9482], ["O", 0.4873, 0.4938, 0.8697], ["Si", 0.3375, 0.6662, 0.8491], ["Ga", 0.6568, 0.9217, 0.7483], ["Si", 0.4572, 0.1406, 0.9463], ["Ga", 0.822, 0.0021, 0.9451], ["O", 0.8876, 0.968, 0.6777], ["O", 0.6425, 0.7399, 0.6745], ["Si", 0.4522, 0.7189, 0.7892], ["O", 0.9803, 0.4567, 0.9622], ["Ga", 0.0019, 0.2592, 0.649], ["O", 0.0982, 0.2365, 0.8276], ["Ga", 0.575, 0.3259, 0.6968], ["O", 0.0398, 0.7361, 0.7614], ["O", 0.7462, 0.8831, 0.6283], ["O", 0.9001, 0.1863, 0.9606], ["O", 0.0767, 0.447, 0.8072], ["O", 0.3732, 0.5731, 0.6792], ["Si", 0.5207, 0.657, 0.6974], ["Si", 0.1029, 0.3807, 0.8356], ["O", 0.2207, 0.7127, 0.8509], ["O", 0.4933, 0.3707, 0.8196], ["O", 0.0898, 0.0326, 0.7788], ["O", 0.9833, 0.2348, 0.686], ["Ga", 0.7205, 0.614, 0.9281], ["O", 0.4544, 0.5182, 0.6294], ["O", 0.8372, 0.7403, 0.8018], ["O", 0.4166, 0.2041, 0.7164], ["O", 0.1937, 0.8798, 0.8139], ["O", 0.5217, 0.2088, 0.9165], ["Si", 0.6421, 0.3195, 0.896], ["Ga", 0.4559, 0.124, 0.7482], ["O", 0.4306, 0.7442, 0.8217], ["Si", 0.2745, 0.7552, 0.6551], ["O", 0.5715, 0.307, 0.8654], ["O", 0.6207, 0.6822, 0.911], ["O", 0.5271, 0.542, 0.7166], ["Ga", 0.6817, 0.0959, 0.7007], ["Si", 0.9463, 0.0898, 0.7024], ["O", 0.2174, 0.8414, 0.635], ["O", 0.2566, 0.4969, 0.8467], ["O", 0.0004, 0.7685, 0.6673], ["Si", 0.1164, 0.76, 0.837], ["O", 0.5317, 0.7836, 0.7179], ["Si", 0.1458, 0.4654, 0.7761], ["O", 0.9068, 0.9882, 0.9132], ["Ga", 0.1409, 0.9034, 0.7788], ["Ga", 0.3977, 0.8427, 0.7166], ["O", 0.0552, 0.5019, 0.7544], ["Si", 0.4787, 0.5985, 0.8929], ["Si", 0.9905, 0.6243, 0.679], ["O", 0.966, 0.5457, 0.8895], ["O", 0.9487, 0.9355, 0.9611], ["Si", 0.8227, 0.5986, 0.8162], ["O", 0.6772, 0.0043, 0.6678], ["O", 0.755, 0.5976, 0.9639], ["O", 0.6851, 0.4293, 0.7256], ["O", 0.8042, 0.0641, 0.722], ["O", 0.5912, 0.4401, 0.6683], ["O", 0.383, 0.852, 0.6779], ["O", 0.5032, 0.0392, 0.6286], ["Si", 0.3394, 0.5344, 0.6462], ["O", 0.3378, 0.6801, 0.6327], ["O", 0.4519, 0.4822, 0.9618], ["Si", 0.9901, 0.9184, 0.9277], ["O", 0.4415, 0.7044, 0.8758], ["O", 0.0214, 0.1712, 0.6179], ["O", 0.7426, 0.6719, 0.7497], ["O", 0.1712, 0.3701, 0.9585], ["O", 0.9787, 0.6072, 0.7122], ["O", 0.7391, 0.4643, 0.7952], ["Si", 0.0132, 0.3458, 0.9481], ["Si", 0.0282, 0.7095, 0.8946], ["O", 0.5017, 0.8602, 0.7705], ["O", 0.5791, 0.684, 0.7882], ["O", 0.925, 0.7527, 0.9149], ["O", 0.9865, 0.3553, 0.8592], ["O", 0.2686, 0.9908, 0.7462], ["O", 0.1547, 0.979, 0.9239], ["O", 0.3821, 0.9712, 0.9414], ["O", 0.0741, 0.094, 0.7183], ["O", 0.578, 0.1721, 0.9702], ["O", 0.7671, 0.2827, 0.8922], ["Ga", 0.659, 0.1695, 0.645], ["O", 0.7618, 0.6117, 0.6274], ["Si", 0.9337, 0.3855, 0.8885], ["Si", 0.7192, 0.4805, 0.6474], ["Si", 0.7417, 0.7561, 0.7781], ["O", 0.3484, 0.1791, 0.9604], ["O", 0.5201, 0.4281, 0.7655], ["O", 0.6663, 0.3371, 0.6281], ["Si", 0.1282, 0.9107, 0.6543], ["Ga", 0.2226, 0.0687, 0.7151], ["O", 0.1302, 0.6242, 0.6667], ["Ga", 0.11, 0.1863, 0.7923], ["O", 0.3092, 0.5915, 0.7763], ["O", 0.7037, 0.473, 0.9075], ["O", 0.3308, 0.6429, 0.9611], ["O", 0.2219, 0.0115, 0.6786]]}, "structure_after_r2scan": {"lattice_angstrom": [[9.567, 5.524, 0.0], [-9.567, 5.524, 0.0], [0.0, 0.0, 47.356]], "sites_fractional": [["Ga", 0.002, 0.5027, 0.586], ["Ga", 0.1641, 0.8481, 0.5958], ["Ga", 0.0085, 0.01, 0.5971], ["Ga", 0.1601, 0.3229, 0.5957], ["Ga", 0.3351, 0.67, 0.5922], ["Ga", 0.3368, 0.1675, 0.5863], ["Ga", 0.4975, 0.505, 0.5934], ["Ga", 0.6772, 0.8396, 0.5929], ["Ga", 0.5043, 0.0029, 0.5924], ["Ga", 0.6692, 0.3311, 0.5904], ["Ga", 0.8233, 0.6624, 0.5926], ["Ga", 0.84, 0.1694, 0.593], ["N", 0.1685, 0.6762, 0.5813], ["N", 0.3339, 0.9987, 0.5788], ["N", 0.1741, 0.1684, 0.5773], ["N", 0.325, 0.4979, 0.5796], ["N", 0.5036, 0.8338, 0.58], ["N", 0.5033, 0.3387, 0.5794], ["N", 0.661, 0.6673, 0.5783], ["N", 0.8399, 0.0056, 0.5786], ["N", 0.6715, 0.1672, 0.5778], ["N", 0.8344, 0.5004, 0.578], ["N", 0.991, 0.8288, 0.5799], ["N", 0.0043, 0.3375, 0.5788], ["Ga", 0.1687, 0.6701, 0.5378], ["Ga", 0.333, 0.9984, 0.5373], ["Ga", 0.1655, 0.1664, 0.5371], ["Ga", 0.3313, 0.4986, 0.5385], ["Ga", 0.5018, 0.8336, 0.5383], ["Ga", 0.5009, 0.3356, 0.5372], ["Ga", 0.6657, 0.6672, 0.5377], ["Ga", 0.8348, 0.0007, 0.5382], ["Ga", 0.6679, 0.1662, 0.5374], ["Ga", 0.8327, 0.5009, 0.5367], ["Ga", 0.9982, 0.8333, 0.5389], ["Ga", 0.0006, 0.3317, 0.5374], ["N", 0.0, 0.5, 0.5241], ["N", 0.1667, 0.8333, 0.5241], ["N", 0.0, 0.0, 0.5241], ["N", 0.1667, 0.3333, 0.5241], ["N", 0.3333, 0.6667, 0.5241], ["N", 0.3333, 0.1667, 0.5241], ["N", 0.5, 0.5, 0.5241], ["N", 0.6667, 0.8333, 0.5241], ["N", 0.5, 0.0, 0.5241], ["N", 0.6667, 0.3333, 0.5241], ["N", 0.8333, 0.6667, 0.5241], ["N", 0.8333, 0.1667, 0.5241], ["Ga", 0.0, 0.5, 0.4828], ["Ga", 0.1667, 0.8333, 0.4828], ["Ga", 0.0, 0.0, 0.4828], ["Ga", 0.1667, 0.3333, 0.4828], ["Ga", 0.3333, 0.6667, 0.4828], ["Ga", 0.3333, 0.1667, 0.4828], ["Ga", 0.5, 0.5, 0.4828], ["Ga", 0.6667, 0.8333, 0.4828], ["Ga", 0.5, 0.0, 0.4828], ["Ga", 0.6667, 0.3333, 0.4828], ["Ga", 0.8333, 0.6667, 0.4828], ["Ga", 0.8333, 0.1667, 0.4828], ["N", 0.1667, 0.6667, 0.4693], ["N", 0.3333, 1.0, 0.4693], ["N", 0.1667, 0.1667, 0.4693], ["N", 0.3333, 0.5, 0.4693], ["N", 0.5, 0.8333, 0.4693], ["N", 0.5, 0.3333, 0.4693], ["N", 0.6667, 0.6667, 0.4693], ["N", 0.8333, 1.0, 0.4693], ["N", 0.6667, 0.1667, 0.4693], ["N", 0.8333, 0.5, 0.4693], ["N", 0.0, 0.8333, 0.4693], ["N", 1.0, 0.3333, 0.4693], ["Ga", 0.1667, 0.6667, 0.4279], ["Ga", 0.3333, 1.0, 0.4279], ["Ga", 0.1667, 0.1667, 0.4279], ["Ga", 0.3333, 0.5, 0.4279], ["Ga", 0.5, 0.8333, 0.4279], ["Ga", 0.5, 0.3333, 0.4279], ["Ga", 0.6667, 0.6667, 0.4279], ["Ga", 0.8333, 1.0, 0.4279], ["Ga", 0.6667, 0.1667, 0.4279], ["Ga", 0.8333, 0.5, 0.4279], ["Ga", 0.0, 0.8333, 0.4279], ["Ga", 1.0, 0.3333, 0.4279], ["N", 0.0, 0.5, 0.4144], ["N", 0.1667, 0.8333, 0.4144], ["N", 0.0, 0.0, 0.4144], ["N", 0.1667, 0.3333, 0.4144], ["N", 0.3333, 0.6667, 0.4144], ["N", 0.3333, 0.1667, 0.4144], ["N", 0.5, 0.5, 0.4144], ["N", 0.6667, 0.8333, 0.4144], ["N", 0.5, 0.0, 0.4144], ["N", 0.6667, 0.3333, 0.4144], ["N", 0.8333, 0.6667, 0.4144], ["N", 0.8333, 0.1667, 0.4144], ["Ga", 0.0, 0.5, 0.3731], ["Ga", 0.1667, 0.8333, 0.3731], ["Ga", 0.0, 0.0, 0.3731], ["Ga", 0.1667, 0.3333, 0.3731], ["Ga", 0.3333, 0.6667, 0.3731], ["Ga", 0.3333, 0.1667, 0.3731], ["Ga", 0.5, 0.5, 0.3731], ["Ga", 0.6667, 0.8333, 0.3731], ["Ga", 0.5, 0.0, 0.3731], ["Ga", 0.6667, 0.3333, 0.3731], ["Ga", 0.8333, 0.6667, 0.3731], ["Ga", 0.8333, 0.1667, 0.3731], ["N", 0.1667, 0.6667, 0.3596], ["N", 0.3333, 1.0, 0.3596], ["N", 0.1667, 0.1667, 0.3596], ["N", 0.3333, 0.5, 0.3596], ["N", 0.5, 0.8333, 0.3596], ["N", 0.5, 0.3333, 0.3596], ["N", 0.6667, 0.6667, 0.3596], ["N", 0.8333, 1.0, 0.3596], ["N", 0.6667, 0.1667, 0.3596], ["N", 0.8333, 0.5, 0.3596], ["N", 0.0, 0.8333, 0.3596], ["N", 1.0, 0.3333, 0.3596], ["H", 0.3333, 1.0, 0.338], ["H", 0.1667, 0.1667, 0.338], ["H", 0.3333, 0.5, 0.338], ["H", 0.5, 0.8333, 0.338], ["H", 0.6667, 0.6667, 0.338], ["H", 0.6667, 0.1667, 0.338], ["H", 0.8333, 0.5, 0.338], ["H", 0.0, 0.8333, 0.338], ["H", 1.0, 0.3333, 0.338], ["Ga", 0.9982, 0.4995, 0.0001], ["Ga", 0.1638, 0.8285, 0.0018], ["Ga", 0.9966, 0.9882, 0.9999], ["Ga", 0.1704, 0.3362, 0.0015], ["Ga", 0.3327, 0.6663, 0.9997], ["Ga", 0.3339, 0.1684, 0.999], ["Ga", 0.5034, 0.5027, 0.9987], ["Ga", 0.6637, 0.8386, 0.999], ["Ga", 0.5097, 0.0124, 0.0], ["Ga", 0.6608, 0.3194, 0.0002], ["Ga", 0.8251, 0.6614, 0.9983], ["Ga", 0.8422, 0.167, 0.0016], ["N", 0.1655, 0.6624, 0.014], ["N", 0.3341, 0.0002, 0.0129], ["N", 0.1636, 0.1631, 0.0116], ["N", 0.3348, 0.5, 0.0144], ["N", 0.4962, 0.8376, 0.0128], ["N", 0.5019, 0.334, 0.0129], ["N", 0.6628, 0.672, 0.0133], ["N", 0.8374, 0.9992, 0.0138], ["N", 0.6793, 0.1668, 0.0158], ["N", 0.8279, 0.4938, 0.0124], ["N", 0.9942, 0.8251, 0.0143], ["N", 0.0046, 0.3345, 0.0144], ["Ga", 0.1668, 0.6656, 0.0548], ["Ga", 0.3337, 0.0, 0.0544], ["Ga", 0.166, 0.1659, 0.0542], ["Ga", 0.334, 0.5005, 0.0549], ["Ga", 0.4995, 0.8339, 0.0542], ["Ga", 0.5005, 0.3343, 0.0543], ["Ga", 0.6659, 0.6676, 0.0542], ["Ga", 0.8335, 0.9995, 0.0547], ["Ga", 0.6684, 0.1669, 0.0559], ["Ga", 0.8324, 0.4994, 0.054], ["Ga", 0.9982, 0.8316, 0.0549], ["Ga", 0.0006, 0.3338, 0.0552], ["N", 0.0, 0.5, 0.0684], ["N", 0.1667, 0.8333, 0.0684], ["N", 0.0, 0.0, 0.0684], ["N", 0.1667, 0.3333, 0.0684], ["N", 0.3333, 0.6667, 0.0684], ["N", 0.3333, 0.1667, 0.0684], ["N", 0.5, 0.5, 0.0684], ["N", 0.6667, 0.8333, 0.0684], ["N", 0.5, 0.0, 0.0684], ["N", 0.6667, 0.3333, 0.0684], ["N", 0.8333, 0.6667, 0.0684], ["N", 0.8333, 0.1667, 0.0684], ["Ga", 0.0, 0.5, 0.1097], ["Ga", 0.1667, 0.8333, 0.1097], ["Ga", 0.0, 0.0, 0.1097], ["Ga", 0.1667, 0.3333, 0.1097], ["Ga", 0.3333, 0.6667, 0.1097], ["Ga", 0.3333, 0.1667, 0.1097], ["Ga", 0.5, 0.5, 0.1097], ["Ga", 0.6667, 0.8333, 0.1097], ["Ga", 0.5, 0.0, 0.1097], ["Ga", 0.6667, 0.3333, 0.1097], ["Ga", 0.8333, 0.6667, 0.1097], ["Ga", 0.8333, 0.1667, 0.1097], ["N", 0.1667, 0.6667, 0.1232], ["N", 0.3333, 1.0, 0.1232], ["N", 0.1667, 0.1667, 0.1232], ["N", 0.3333, 0.5, 0.1232], ["N", 0.5, 0.8333, 0.1232], ["N", 0.5, 0.3333, 0.1232], ["N", 0.6667, 0.6667, 0.1232], ["N", 0.8333, 1.0, 0.1232], ["N", 0.6667, 0.1667, 0.1232], ["N", 0.8333, 0.5, 0.1232], ["N", 0.0, 0.8333, 0.1232], ["N", 1.0, 0.3333, 0.1232], ["Ga", 0.1667, 0.6667, 0.1645], ["Ga", 0.3333, 1.0, 0.1645], ["Ga", 0.1667, 0.1667, 0.1645], ["Ga", 0.3333, 0.5, 0.1645], ["Ga", 0.5, 0.8333, 0.1645], ["Ga", 0.5, 0.3333, 0.1645], ["Ga", 0.6667, 0.6667, 0.1645], ["Ga", 0.8333, 1.0, 0.1645], ["Ga", 0.6667, 0.1667, 0.1645], ["Ga", 0.8333, 0.5, 0.1645], ["Ga", 0.0, 0.8333, 0.1645], ["Ga", 1.0, 0.3333, 0.1645], ["N", 0.0, 0.5, 0.178], ["N", 0.1667, 0.8333, 0.178], ["N", 0.0, 0.0, 0.178], ["N", 0.1667, 0.3333, 0.178], ["N", 0.3333, 0.6667, 0.178], ["N", 0.3333, 0.1667, 0.178], ["N", 0.5, 0.5, 0.178], ["N", 0.6667, 0.8333, 0.178], ["N", 0.5, 0.0, 0.178], ["N", 0.6667, 0.3333, 0.178], ["N", 0.8333, 0.6667, 0.178], ["N", 0.8333, 0.1667, 0.178], ["Ga", 0.0, 0.5, 0.2194], ["Ga", 0.1667, 0.8333, 0.2194], ["Ga", 0.0, 0.0, 0.2194], ["Ga", 0.1667, 0.3333, 0.2194], ["Ga", 0.3333, 0.6667, 0.2194], ["Ga", 0.3333, 0.1667, 0.2194], ["Ga", 0.5, 0.5, 0.2194], ["Ga", 0.6667, 0.8333, 0.2194], ["Ga", 0.5, 0.0, 0.2194], ["Ga", 0.6667, 0.3333, 0.2194], ["Ga", 0.8333, 0.6667, 0.2194], ["Ga", 0.8333, 0.1667, 0.2194], ["N", 0.1667, 0.6667, 0.2329], ["N", 0.3333, 1.0, 0.2329], ["N", 0.1667, 0.1667, 0.2329], ["N", 0.3333, 0.5, 0.2329], ["N", 0.5, 0.8333, 0.2329], ["N", 0.5, 0.3333, 0.2329], ["N", 0.6667, 0.6667, 0.2329], ["N", 0.8333, 1.0, 0.2329], ["N", 0.6667, 0.1667, 0.2329], ["N", 0.8333, 0.5, 0.2329], ["N", 0.0, 0.8333, 0.2329], ["N", 1.0, 0.3333, 0.2329], ["H", 0.3333, 1.0, 0.2544], ["H", 0.1667, 0.1667, 0.2544], ["H", 0.3333, 0.5, 0.2544], ["H", 0.5, 0.8333, 0.2544], ["H", 0.6667, 0.6667, 0.2544], ["H", 0.6667, 0.1667, 0.2544], ["H", 0.8333, 0.5, 0.2544], ["H", 0.0, 0.8333, 0.2544], ["H", 1.0, 0.3333, 0.2544], ["O", 0.0824, 0.2772, 0.7669], ["Si", 0.5558, 0.3409, 0.7922], ["O", 0.9566, 0.6127, 0.825], ["Si", 0.0559, 0.6251, 0.7408], ["O", 0.3335, 0.5005, 0.9146], ["O", 0.2141, 0.6972, 0.7299], ["O", 0.759, 0.8941, 0.7734], ["O", 0.1775, 0.4091, 0.6378], ["O", 0.1127, 0.7867, 0.9652], ["O", 0.5246, 0.1869, 0.7825], ["Si", 0.7373, 0.8784, 0.662], ["O", 0.1577, 0.7433, 0.913], ["O", 0.7049, 0.5403, 0.8466], ["O", 0.5451, 0.0071, 0.7315], ["O", 0.0046, 0.3471, 0.9145], ["O", 0.8421, 0.2179, 0.6314], ["Si", 0.6141, 0.5006, 0.7416], ["O", 0.8653, 0.4928, 0.6615], ["O", 0.1174, 0.9646, 0.6245], ["O", 0.6615, 0.2066, 0.6839], ["O", 0.0438, 0.7846, 0.8666], ["Si", 0.547, 0.4098, 0.8516], ["Si", 0.2007, 0.8591, 0.9375], ["O", 0.6606, 0.9044, 0.9635], ["Si", 0.3298, 0.5073, 0.9484], ["O", 0.462, 0.4628, 0.8706], ["Si", 0.3104, 0.6367, 0.8478], ["Ga", 0.6391, 0.9016, 0.7493], ["Si", 0.4429, 0.1218, 0.947], ["Ga", 0.8187, 0.9998, 0.9448], ["O", 0.8891, 0.9518, 0.6778], ["O", 0.6439, 0.7226, 0.6752], ["Si", 0.4129, 0.6768, 0.7872], ["O", 0.9756, 0.4529, 0.9626], ["Ga", 0.0058, 0.2461, 0.6501], ["O", 0.0558, 0.2058, 0.8277], ["Ga", 0.5825, 0.311, 0.6989], ["O", 0.024, 0.717, 0.7621], ["O", 0.7501, 0.8666, 0.6285], ["O", 0.8966, 0.1832, 0.9608], ["O", 0.0447, 0.4215, 0.8068], ["O", 0.372, 0.5589, 0.6801], ["Si", 0.5206, 0.6397, 0.6979], ["Si", 0.0711, 0.3553, 0.8353], ["O", 0.1956, 0.6843, 0.8525], ["O", 0.4765, 0.345, 0.8208], ["O", 0.0666, 0.0039, 0.7811], ["O", 0.984, 0.2174, 0.687], ["Ga", 0.7054, 0.6007, 0.9281], ["O", 0.4477, 0.5008, 0.6303], ["O", 0.8052, 0.7182, 0.8052], ["O", 0.4209, 0.1848, 0.7176], ["O", 0.181, 0.8578, 0.8145], ["O", 0.4983, 0.1692, 0.9157], ["Si", 0.6228, 0.295, 0.8984], ["Ga", 0.4522, 0.1041, 0.7498], ["O", 0.3888, 0.7123, 0.8188], ["Si", 0.2827, 0.7498, 0.6583], ["O", 0.5594, 0.2871, 0.8672], ["O", 0.6074, 0.6651, 0.9089], ["O", 0.5217, 0.5216, 0.717], ["Ga", 0.6753, 0.0685, 0.7016], ["Si", 0.9447, 0.0711, 0.7031], ["O", 0.2318, 0.8377, 0.6376], ["O", 0.2287, 0.4673, 0.8456], ["O", 0.0078, 0.7647, 0.6667], ["Si", 0.1, 0.7416, 0.838], ["O", 0.5311, 0.7649, 0.7184], ["Si", 0.1058, 0.429, 0.7752], ["O", 0.9017, 0.9815, 0.9131], ["Ga", 0.1279, 0.8832, 0.7795], ["Ga", 0.3879, 0.8117, 0.7229], ["O", 0.0223, 0.4754, 0.7538], ["Si", 0.4626, 0.5794, 0.8918], ["Si", 0.9928, 0.6183, 0.6786], ["O", 0.9407, 0.5312, 0.8909], ["O", 0.9459, 0.9343, 0.9613], ["Si", 0.8013, 0.5798, 0.8185], ["O", 0.6745, 0.9833, 0.6681], ["O", 0.747, 0.6041, 0.9643], ["O", 0.6841, 0.4165, 0.7283], ["O", 0.8007, 0.0378, 0.7222], ["O", 0.5958, 0.4236, 0.6701], ["O", 0.3815, 0.8396, 0.6832], ["O", 0.5096, 0.0237, 0.6296], ["Si", 0.3372, 0.525, 0.6471], ["O", 0.3452, 0.6764, 0.6348], ["O", 0.4466, 0.4792, 0.9619], ["Si", 0.9817, 0.9091, 0.9279], ["O", 0.4241, 0.679, 0.8729], ["O", 0.0415, 0.1641, 0.6205], ["O", 0.7241, 0.6563, 0.7524], ["O", 0.1663, 0.3682, 0.959], ["O", 0.965, 0.5986, 0.7116], ["O", 0.7229, 0.4464, 0.7971], ["Si", 0.0086, 0.3428, 0.9482], ["Si", 0.0146, 0.6968, 0.8955], ["O", 0.4581, 0.8118, 0.7662], ["O", 0.5464, 0.6528, 0.7886], ["O", 0.9125, 0.7417, 0.9155], ["O", 0.9624, 0.342, 0.8597], ["O", 0.263, 0.9745, 0.7477], ["O", 0.1457, 0.9639, 0.9246], ["O", 0.3644, 0.9501, 0.9455], ["O", 0.0711, 0.0739, 0.7196], ["O", 0.5692, 0.1635, 0.9702], ["O", 0.7537, 0.2666, 0.8956], ["Ga", 0.6635, 0.1545, 0.6464], ["O", 0.7475, 0.5909, 0.6269], ["Si", 0.9172, 0.3738, 0.8896], ["Si", 0.7184, 0.4658, 0.6478], ["Si", 0.7126, 0.7335, 0.7809], ["O", 0.34, 0.1693, 0.9606], ["O", 0.5069, 0.4042, 0.7663], ["O", 0.6669, 0.3208, 0.629], ["Si", 0.1401, 0.9057, 0.6543], ["Ga", 0.2238, 0.0557, 0.7159], ["O", 0.1347, 0.6179, 0.6685], ["Ga", 0.0657, 0.1505, 0.7927], ["O", 0.2741, 0.5433, 0.775], ["O", 0.6701, 0.438, 0.9139], ["O", 0.3273, 0.6404, 0.9615], ["O", 0.2237, 0.0147, 0.6782]]}, "definitions": "The barrier for holes is the channel's valence edge less the insulator's, and that for electrons is the insulator's conduction edge less the channel's. By our own rule, the glass's valence edge passes over one filled level for every 20 anions, which in oxides usually puts it 0.2 to 0.7 eV under the highest, and with nitrogen can put it further. Its conduction edge passes over up to as many empty levels that are spread over fewer than ten atoms.", "run_times": ["r²SCAN and HSE06 on the channel's crystal (4 atoms): 11 s on 16 vCPUs (Intel Xeon).", "melt, quench and vibrations of the glass with PET-MAD, 6 runs (114 atoms): 1,283 to 2,801 s each on 4 vCPUs (AMD EPYC, Intel Xeon).", "r²SCAN relaxation of the glass in the DFT code, 6 runs (114 atoms): 145 to 784 s each on 16 vCPUs (AMD EPYC, Intel Xeon).", "levels of the glass in the DFT code, once with HSE06 and twice with dielectric-dependent PBE0, 6 runs (114 atoms): 273 to 791 s each on 16 vCPUs (AMD EPYC, Intel Xeon).", "melt and quench of the insulator on the channel with PET-MAD, 10 runs (291 atoms): 973 to 1,853 s each on 16 vCPUs (AMD EPYC, Intel Xeon).", "r²SCAN relaxation of the stack in the DFT code, 10 runs (381 atoms): 405 to 937 s each on 16 vCPUs (AMD EPYC, Intel Xeon)."]}